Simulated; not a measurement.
{"formula": "GaGeO3", "space_group": "P-31m", "property": "large polarons", "method": {"name": "r²SCAN, by Fröhlich's model and Feynman's solution of it, from the band masses, the Born charges and the vibrations at Γ", "program": "dft", "known_error": "In our tests on six simple semiconductors and halides, the electrons' coupling lay within 20% of the value that follows from measurements in five (listed by Devreese, arXiv:cond-mat/0004497) and was half of it in CuCl (whose measured phonon we took from memory), and holes, edges of d or f bands and compounds of Pb, Bi or Po weren't tested."}, "notes": ["Masses are in electron masses, at the polar phonons' energy from each band edge, and α is the Fröhlich coupling. The model leaves out short-range forces, which can trap a carrier whatever its α.", "Here k is in the reciprocal vectors of the cell that is given.", "The remaining notes are on the crystal's structure and ground state.", "The gap in r²SCAN is typically 20 to 30% too narrow, by our tests."], "structure": {"cell": {"a": 4.956, "c": 5.845}, "sites": [["Ga", "2c", "1/3", "2/3", 0], ["Ge", "2e", 0, 0, 0.2933], ["O", "6k", 0.3378, 0, 0.1868]], "relaxed_in": "r²SCAN", "starting_structure": "a calculated one from the Alexandria database"}, "values": {"electron_frohlich_coupling": 1.21, "electron_polaron_binding_meV": 90, "electron_polaron_mass_m_e": 0.37, "hole_frohlich_coupling": 2.21, "hole_polaron_binding_meV": 169, "hole_polaron_mass_m_e": 1.5, "mean_longitudinal_polar_phonon_meV": 73}, "ground_state": {"method": "r²SCAN", "program": "dft", "energy_above_hull_meV_per_atom": 44, "magnetic_order": "none"}, "notes_on_the_results": {"notes": ["ε∞ is 3.71 and ε₀ is 9.10, and 1/ε∞ − 1/ε₀, as a mean over directions, is 0.159. The longitudinal polar modes that screen most lie between 35 and 97 meV.", "Electrons, at A: the conductivity mass is 0.30, and α uses ⟨√m⟩² = 0.30. Summed over the polar modes, α is 1.21, and with a mean phonon of 73 meV the length √(ħ/2mω) is 13.1 Å. The polaron is bound by 90.3 meV, and its mass is 0.37.", "Holes, at a point near k = (0.67, −0.33, 0.29): the conductivity mass is 0.88, and α uses ⟨√m⟩² = 1.0. Summed over the polar modes, α is 2.21, and with a mean phonon of 74 meV the length √(ħ/2mω) is 7.1 Å. The polaron is bound by 169 meV, and its mass is 1.5. With the band's anisotropy, the coupling is taken to add to the polaron's mass as α = 2.71 would in a round band. By direction and band, the masses run from about 0.43 to 1.8 or more, so one mass stands for them only roughly. Another valley at A, 0.13 eV further from the gap, is left out."]}, "run_times": {"this_property": ["r²SCAN DFPT Γ-point phonons, permittivity and Born charges with their ground state (10 atoms, 81 k-points, further k-points of its own for the field's response): 43 s on 4 vCPUs (AMD EPYC 9R45).", "r²SCAN single point with band energies, 6 runs (10 atoms, 81 k-points): from 6 s (bands at 9 k-points) to 10 s (bands at 71 k-points) on 4 vCPUs (AMD EPYC), summing to 46 s.", "Together these used 5.9 vCPU-minutes."]}}